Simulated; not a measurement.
{"formula": "YMoB4", "space_group": "Pbam", "property": "point defect", "of": {"defect": "B vacancy", "site": ["B", "4h", 0.2141, 0.8142, 0.5]}, "method": {"name": "r²SCAN supercell at one k-point, searched from several starting structures in PBEsol, corrected for its size, and set against HSE06's band edges", "program": "VASP 6.6.1, with our DFT code for the band edges and the permittivity, and pydefect 0.10.1 for the correction"}, "notes": ["Aligned by the mean electrostatic potential, HSE06's valence-band top lies 0.25 eV below r²SCAN's, and its conduction-band bottom 0.04 eV below r²SCAN's, whose gap is 0.32 eV with the supercell's settings. Unless it is said below, a deep level stays put while those edges move, so its depth changes by that edge's shift.", "The remaining notes are on the crystal's structure and ground state.", "In an intermetallic compound, boride, carbide or silicide of a transition metal, the gap in r²SCAN can be too wide as well as too narrow."], "caution": "Some of these results are doubtful; see the notes after them.", "structure": {"cell": {"a": 6.024, "b": 11.638, "c": 3.623}, "sites": [["Y", "4g", 0.1272, 0.1496, 0], ["Mo", "4g", 0.1285, 0.417, 0], ["B", "4h", 0.0241, 0.6933, 0.5], ["B", "4h", 0.1138, 0.5473, 0.5], ["B", "4h", 0.1339, 0.9682, 0.5], ["B", "4h", 0.2141, 0.8142, 0.5]], "relaxed_in": "r²SCAN", "starting_structure": "a measured one from the Crystallography Open Database"}, "values": {"host_band_gap_eV": 0.53, "stable_charges": [1, 0], "transition_levels": [{"charges": "+1/0", "above_valence_band_eV": 0.29, "below_conduction_band_eV": 0.24}], "formation_energy_with_fermi_level_at_valence_band_top_eV": {"+1": 1.89, "0": 2.17}, "formation_energy_with_fermi_level_in_mid_gap_eV": 2.15, "growth_for_these_energies": {"favours_the_defect": "most", "chemical_potentials_from_elements_at_0_K_eV": {"B": -0.8}, "in_equilibrium_with": ["solid YMoB₃ (structure by analogy)"]}, "opposite_growth": {"chemical_potentials_from_elements_at_0_K_eV": {"B": -0.31}, "in_equilibrium_with": ["solid YB₄ from the Materials Project", "solid YMo₃B₇ from the Materials Project"], "adds_to_formation_energy_eV": 0.49}, "unpaired_electrons": {"+1": 0, "0": 1}, "capture_of_a_carrier": {"charge_before": 0, "captures": "hole", "zero_phonon_line_eV": 0.29, "relaxation_energy_eV": 0.11, "mean_phonon_energy_meV": 48, "huang_rhys_factor": 2.3, "classical_barrier_to_nonradiative_capture_eV": 0.07, "emission_peak_if_radiative_eV": null, "emission_width_at_300_K_eV": null}}, "ground_state": {"method": "r²SCAN", "program": "our DFT code", "energy_above_hull_meV_per_atom": 0, "magnetic_order": "none"}, "notes_on_the_results": {"notes": ["Charges from +3 to −1 were calculated, in a supercell of 96 atoms whose images lie 9.4 Å apart. There, at one mean-value k-point, away from Γ, VASP relaxed 15 defect structures with PBEsol, and then, with r²SCAN, the best at each charge that the defect held. A relaxation stops, often at its first step in the second functional, once it is predicted to gain under 4 meV more in the first or 8 meV in the second, and that gain is counted. One that runs out of steps may have up to 50 meV left. The size correction (after Kumagai and Oba) uses a static permittivity of 29 to 34 by axis, from our DFT code's perturbation theory with r²SCAN. That functional gives this crystal a direct gap of only 0.46 eV, so the permittivity is a rough one, from a coarse k-mesh that avoids the points of high symmetry. Of three sites it is on the one that is lowest at a charge of +1, by 0.66 and 0.84 eV in PBEsol. Its other charges were started only there, and on another site its levels may differ. Of the four sites that B has, only three were calculated.", "At a charge of +1, its 3 nearest B (at first 1.81 to 1.87 Å away) move about 0.2 Å outwards. At a charge of 0, with one unpaired electron and 38% of the atoms' spin on one B and two Mo, its 3 nearest B (at first 1.81 to 1.87 Å away) move about 0.2 Å outwards.", "At a charge of 0 the defect can capture a hole from the valence-band top, which frees 0.29 eV. The atoms then move, by 1.0 amu^½ Å in mass-weighted distance, and give 0.11 eV to phonons, so the emission peaks at 0.18 eV. By the forces that set off that motion, the phonons' mean energy is 48 meV, and so the Huang–Rhys factor is 2.3. That makes the band 0.17 eV wide at half its height in the cold, and 0.20 eV at 300 K. The two states' parabolas cross 0.07 eV up, which is the classical barrier to capture without light. Any error in HSE06's gap passes into these energies. Stiff modes rule the phonons' mean energy, so the Huang–Rhys factor is a lower bound. By these energies so much of what the capture frees goes to phonons that it would hardly give light, so its peak and width are only for information. In our tests in GaN, this method's emission peaks were 0.15 to 0.9 eV too low.", "These further numbers aren't settled. A state at a charge of −1 isn't counted, since a carrier is too loosely held for this method to be trusted on its energy. If it is counted, then by r²SCAN's own states, at +1, 0 and −1, (0/−1) lies 0.04 eV below the conduction-band bottom. A carrier in a wide orbital is counted from its band edge there, and moves with it from r²SCAN to HSE06. The energy of so spread an electron depends on the cell. At its one k-point, the perfect crystal's lowest empty level lies 0.22 eV above the conduction-band bottom."], "on_the_method": {"known_error": "This sort of defect wasn't checked systematically, but donors' levels deeper than 0.1 eV were 0.4 eV from measured ones on average, and anion vacancies' 0.6 eV; formation energies were 0.5 eV off for Schottky and Frenkel pairs, nearly all in halides, and a like calculation of neutral oxygen vacancies was 0.8 eV off."}}, "run_times": {"this_property": ["Our DFT code, r²SCAN single point (24 atoms, 32 k-points): 6 s on 4 vCPUs (AMD EPYC 9R45).", "Our DFT code, HSE06 single point with band energies (24 atoms, 64 k-points, bands at 6 k-points): 3.3 min on 16 vCPUs (Intel Xeon).", "Our DFT code, r²SCAN single point with band energies (24 atoms, 72 k-points, bands at 4 k-points): 10 s on 4 vCPUs (AMD EPYC).", "Our DFT code, r²SCAN DFPT permittivity and Born charges with their ground state (24 atoms, 30 k-points): 3.0 min on 16 vCPUs (Intel Xeon).", "Our DFT code, r²SCAN DFPT Γ-point phonons with their ground state (24 atoms, 30 k-points): 32 min on 16 vCPUs (Intel Xeon).", "pydefect, finite-size charge corrections, 17 runs: 2 to 4 s each on 4 vCPUs (AMD EPYC), summing to 47 s.", "Its runs, timed or not, include those on the perfect crystal, and any on an element, but not those behind its hull of competing phases."]}}